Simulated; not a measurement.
{"formula": "C12H13B2N", "space_group": "P-1", "property": "electric field gradients and quadrupole couplings", "method": {"name": "r²SCAN+rVV10", "program": "dft", "known_error": "In our tests on 74 crystals, 83 quadrupole couplings of various elements lay typically 10% from the measured ones, and within 25% four times in five, though small ones can be far off."}, "notes": ["The gradients are for atoms at rest. Vzz is the tensor's principal value of largest size. A coupling is the size of eQVzz/h, for the isotope's tabulated quadrupole moment Q (Stone, IAEA, INDC(NDS)-0833, 2021). A site's number counts its element's sites in the structure's order.", "Our tests had no ²H, and no ¹⁴N in a molecule. Where water or a CH₃, NH₃ or NH₄ group turns, a measured coupling is an average, and can be far smaller.", "The remaining notes are on the crystal's structure and ground state.", "In a crystal of molecules, the gap in r²SCAN+rVV10 was typically 35 to 45% narrower than by G₀W₀ in our tests."], "caution": "Some of these results are doubtful; see the notes after them.", "structure": {"cell": {"a": 6.802, "b": 8.803, "c": 9.078, "alpha": 69.05, "beta": 90.05, "gamma": 82.34}, "sites": [["C", "2i", 0.1778, 0.3779, 0.1577], ["C", "2i", 0.1912, 0.29, 0.3188], ["C", "2i", 0.1975, 0.296, 0.0502], ["C", "2i", 0.2253, 0.1187, 0.3699], ["C", "2i", 0.2304, 0.126, 0.1007], ["C", "2i", 0.2449, 0.0357, 0.2622], ["C", "2i", 0.2449, 1.0058, 0.6755], ["C", "2i", 0.2491, 0.9962, 0.5259], ["C", "2i", 0.2806, 0.8595, 0.3474], ["C", "2i", 0.2776, 0.8625, 0.8066], ["C", "2i", 0.3133, 0.7111, 0.787], ["C", "2i", 0.3141, 0.7046, 0.638], ["H", "2i", 0.0822, 0.7882, 0.1725], ["H", "2i", 0.0988, 0.6336, 0.4067], ["H", "2i", 0.1512, 0.511, 0.1146], ["H", "2i", 0.176, 0.3526, 0.4024], ["H", "2i", 0.1863, 0.3665, 0.9244], ["H", "2i", 0.217, 0.1252, 0.6862], ["H", "2i", 0.2453, 0.0651, 0.0159], ["H", "2i", 0.2764, 0.866, 0.9246], ["H", "2i", 0.3287, 0.6345, 0.2737], ["H", "2i", 0.3405, 0.5917, 0.6147], ["H", "2i", 0.3419, 0.5974, 0.8877], ["H", "2i", 0.4454, 0.3536, 0.5956], ["H", "2i", 0.4916, 0.2009, 0.8298], ["B", "2i", 0.1716, 0.7301, 0.2987], ["B", "2i", 0.4431, 0.7371, 0.2969], ["N", "2i", 0.2825, 0.845, 0.5111]], "relaxed_in": "r²SCAN+rVV10", "starting_structure": "a measured one from the Crystallography Open Database"}, "values": {"sites": {"C1": {"Vzz_1e21_V_per_m2": 2.5, "asymmetry": 0.09}, "C2": {"Vzz_1e21_V_per_m2": 2.93, "asymmetry": 0.18}, "C3": {"Vzz_1e21_V_per_m2": 3.09, "asymmetry": 0.11}, "C4": {"Vzz_1e21_V_per_m2": 1.78, "asymmetry": 0.75}, "C5": {"Vzz_1e21_V_per_m2": 2.46, "asymmetry": 0.16}, "C6": {"Vzz_1e21_V_per_m2": 3.14, "asymmetry": 0.27}, "C7": {"Vzz_1e21_V_per_m2": 2.72, "asymmetry": 0.28}, "C8": {"Vzz_1e21_V_per_m2": -2.88, "asymmetry": 0.2}, "C9": {"Vzz_1e21_V_per_m2": 4.03, "asymmetry": 0.47}, "C10": {"Vzz_1e21_V_per_m2": 3.5, "asymmetry": 0.04}, "C11": {"Vzz_1e21_V_per_m2": 2.68, "asymmetry": 0.08}, "C12": {"Vzz_1e21_V_per_m2": -3.07, "asymmetry": 0.4}, "H1": {"Vzz_1e21_V_per_m2": 1.93, "asymmetry": 0.02, "isotope": "2H", "quadrupole_coupling_size_MHz": 0.133, "highest_NQR_line_MHz": 0.101}, "H2": {"Vzz_1e21_V_per_m2": 1.91, "asymmetry": 0.01, "isotope": "2H", "quadrupole_coupling_size_MHz": 0.132, "highest_NQR_line_MHz": 0.099}, "H3": {"Vzz_1e21_V_per_m2": 2.88, "asymmetry": 0.07, "isotope": "2H", "quadrupole_coupling_size_MHz": 0.199, "highest_NQR_line_MHz": 0.152}, "H4": {"Vzz_1e21_V_per_m2": 2.85, "asymmetry": 0.06, "isotope": "2H", "quadrupole_coupling_size_MHz": 0.197, "highest_NQR_line_MHz": 0.151}, "H5": {"Vzz_1e21_V_per_m2": 2.88, "asymmetry": 0.05, "isotope": "2H", "quadrupole_coupling_size_MHz": 0.199, "highest_NQR_line_MHz": 0.152}, "H6": {"Vzz_1e21_V_per_m2": 2.86, "asymmetry": 0.07, "isotope": "2H", "quadrupole_coupling_size_MHz": 0.198, "highest_NQR_line_MHz": 0.152}, "H7": {"Vzz_1e21_V_per_m2": 2.95, "asymmetry": 0.07, "isotope": "2H", "quadrupole_coupling_size_MHz": 0.204, "highest_NQR_line_MHz": 0.156}, "H8": {"Vzz_1e21_V_per_m2": 2.87, "asymmetry": 0.06, "isotope": "2H", "quadrupole_coupling_size_MHz": 0.198, "highest_NQR_line_MHz": 0.152}, "H9": {"Vzz_1e21_V_per_m2": -1.18, "asymmetry": 0.1, "isotope": "2H", "quadrupole_coupling_size_MHz": 0.082, "highest_NQR_line_MHz": 0.063}, "H10": {"Vzz_1e21_V_per_m2": 2.79, "asymmetry": 0.1, "isotope": "2H", "quadrupole_coupling_size_MHz": 0.193, "highest_NQR_line_MHz": 0.149}, "H11": {"Vzz_1e21_V_per_m2": 2.91, "asymmetry": 0.07, "isotope": "2H", "quadrupole_coupling_size_MHz": 0.201, "highest_NQR_line_MHz": 0.154}, "H12": {"Vzz_1e21_V_per_m2": 1.91, "asymmetry": 0.0, "isotope": "2H", "quadrupole_coupling_size_MHz": 0.132, "highest_NQR_line_MHz": 0.099}, "H13": {"Vzz_1e21_V_per_m2": 1.95, "asymmetry": 0.02, "isotope": "2H", "quadrupole_coupling_size_MHz": 0.135, "highest_NQR_line_MHz": 0.102}, "B1": {"Vzz_1e21_V_per_m2": -1.7, "asymmetry": 0.9, "Vzz_axis": "at 29° to the line to its nearest atom, an H", "isotope": "11B", "quadrupole_coupling_size_MHz": 1.67, "highest_NQR_line_MHz": 0.94}, "B2": {"Vzz_1e21_V_per_m2": -1.67, "asymmetry": 0.89, "Vzz_axis": "at 28° to the line to its nearest atom, an H", "isotope": "11B", "quadrupole_coupling_size_MHz": 1.64, "highest_NQR_line_MHz": 0.92}, "N": {"Vzz_1e21_V_per_m2": -2.02, "asymmetry": 0.11, "isotope": "14N", "quadrupole_coupling_size_MHz": 1.0, "highest_NQR_line_MHz": 0.777}}}, "ground_state": {"method": "r²SCAN+rVV10", "program": "dft", "energy_above_hull_meV_per_atom": 246, "magnetic_order": "none"}, "notes_on_the_results": {"notes": ["By Löwdin's projections, B1's p orbital along the axis of Vzz holds 1.04 electrons, and the two across it 0.71 each on average; B2's p orbital along the axis of Vzz holds 1.03 electrons, and the two across it 0.72 each on average. These counts move charge from anions to cations, so they compare only between sites with like neighbours, and to about 0.03 electron. In our tests such counts followed large changes of a gradient, but not always those of about 10%.", "Where the asymmetry is near 1, Vzz's sign and axis say little.", "The remaining notes are on the crystal's structure and ground state.", "Its volume ends 6% smaller than in the measured structure from which it began. The calculation leaves out thermal and zero-point expansion."]}, "run_times": {"this_property": ["r²SCAN+rVV10 single point with electric field gradients (56 atoms, 80 k-points): 15 s on 16 vCPUs (Intel Xeon).", "r²SCAN+rVV10 single point (56 atoms, 80 k-points): 45 s on 16 vCPUs (Intel Xeon).", "Together these used 16 vCPU-minutes."]}}